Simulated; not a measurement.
{"formula": "Sc2CoIr", "space_group": "P4/mmm", "property": "relaxed structure and formation energy", "method": {"name": "r²SCAN", "program": "dft", "known_error": "On magnetic metals in our tests, it missed measured formation enthalpies by 0.08 eV per atom and volumes by 2% on average. Its competing phases and elements may have used any of our builds. Put on one zero, their energies agreed within 0.13 meV per atom in nine of ten, but about one magnetic run in fifty ended in another state."}, "notes": ["A learned potential took the relaxation's first steps, and DFT finished it. No distortion of lower symmetry was looked for, except any that an order of spins or orbitals brings, so the crystal may be unstable against one.", "The values with spin–orbit coupling rest on a further run, with no atom moved and the spins started along c. All the others leave it out.", "The hull is built from a list of measured and predicted phases of these elements, in the same method. Most of those were relaxed by a learned potential and then loosely by DFT, which in a few left the potential's cell as it was.", "In our tests the cohesive energies of 22 transition metals missed by 0.4 eV per atom on average, and a compound carries its elements' errors in proportion.", "The states at the Fermi level are averaged over about 0.1 eV.", "The formation energy is relative to hcp Sc (ferromagnetic in r²SCAN, unlike the real metal; the moments lower that metal by about 40 meV per Sc atom), ferromagnetic fcc Co (lower in r²SCAN than its usual form) and fcc Ir.", "r²SCAN puts the magnetic metals Cr, Fe and Co too low in energy beside many of their compounds, so one that has been made can seem unstable, most of all where that element is among its competing phases. In our tests, the formation energies of CoSb, Co₂P, Zr₂Co, HfCo₂, FeGe, FeSi and Cr₃Si lay about 0.1 to 0.2 eV per atom above measured ones, but those of Pt's alloys with Cr or Fe (CrPt₃, FePt, FePt₃ and Fe₃Pt) lay about as far below.", "r²SCAN can give a metal moments that are too large, or that the real one lacks, and can choose the wrong order."], "values": {"formation_energy_eV_per_atom": -0.728, "energy_above_hull_meV_per_atom": 36, "cohesive_energy_eV_per_atom": 5.7, "band_gap_eV": 0.0, "states_at_fermi_level_per_eV_per_atom": 0.24, "unenhanced_sommerfeld_coefficient_mJ_per_K2_per_mol_of_atoms": 0.58, "density_g_per_cm3": 8.81, "volume_Å3_per_atom": 16.07, "magnetic_order": "ferrimagnetic", "kind_of_order_is_decided_in_this_method": true, "net_moment_μB_per_formula_unit": 0.26, "formation_energy_with_spin_orbit_eV_per_atom": -0.718, "band_gap_with_spin_orbit_eV": 0.0, "states_at_fermi_level_with_spin_orbit_per_eV_per_atom": 0.25, "dimensions_of_bonding": 3, "is_polar": false, "nearest_neighbours_Å": {"Sc–Co": 2.73, "Sc–Ir": 2.77}, "neighbours": {"Sc": "4 Co at 2.73 Å, 4 Ir at 2.77 Å and 6 Sc (1 at 3.13, 4 at 3.17 and 1 at 3.28 Å)", "Co": "8 Sc at 2.73 Å, 4 Co at 3.17 Å and 2 Ir at 3.21 Å", "Ir": "8 Sc at 2.77 Å, 4 Ir at 3.17 Å and 2 Co at 3.21 Å"}, "lowest_mixture_of_other_formulas": [{"formula": "Sc3Co2Ir", "space_group": "P-3m1", "share_of_atoms": 0.5, "formation_energy_eV_per_atom": -0.603, "structure_is_from": "Alexandria"}, {"formula": "Sc3CoIr2", "space_group": "P-3m1", "share_of_atoms": 0.5, "formation_energy_eV_per_atom": -0.884, "structure_is_by_analogy": true}], "energy_above_that_mixture_meV_per_atom": 16}, "structure": {"cell": {"a": 3.166, "c": 6.412}, "sites": [["Sc", "2g", 0, 0, 0.2443], ["Co", "1c", 0.5, 0.5, 0], ["Ir", "1d", 0.5, 0.5, 0.5]], "relaxed_in": "r²SCAN", "before_relaxation": {"source": "a calculated one from the Open Quantum Materials Database", "space_group": "P4/mmm", "cell": {"a": 3.165, "c": 6.352}, "sites": [["Sc", "2g", 0, 0, 0.2426], ["Co", "1c", 0.5, 0.5, 0], ["Ir", "1d", 0.5, 0.5, 0.5]]}}, "notes_on_the_results": {"notes": ["The crystal lies 36 meV per atom above another structure of this formula, one from the Materials Project in space group Fm-3m. That structure has a formation energy of −0.763 eV per atom and 16.2 Å³ per atom, and is listed with 4 atoms in its primitive cell. On its own mesh of k-points, that structure's gap is zero in r²SCAN.", "Its electrons could fill whole bands, but these overlap the next by at least 1.35 eV."]}, "run_times": {"relaxation_and_ground_state": ["The learned potential PET-OMat, first guess at the structure, which DFT may not use (4 atoms): 12 s on 4 vCPUs (AMD EPYC).", "r²SCAN single point, 10 runs: from 5 s (4 atoms, 150 k-points, spin-polarised) to 30 s (8 atoms, 243 k-points, spin-polarised, light settings) on 4 vCPUs, summing to 2.2 min.", "r²SCAN single point, 4 runs (spin-polarised): from 12 s (8 atoms, 640 k-points) to 26 s (16 atoms, 338 k-points) on 16 vCPUs (AMD EPYC), summing to 71 s.", "r²SCAN relaxation (4 atoms, 576 k-points, spin-polarised, 6 steps): 22 s on 4 vCPUs (AMD EPYC).", "r²SCAN relaxation, 8 runs (spin-polarised): from 10 s (8 atoms, 288 k-points, 5 steps) to 41 s (16 atoms, 338 k-points, 5 steps) on 16 vCPUs (AMD EPYC), summing to 2.9 min.", "r²SCAN single point with band energies (4 atoms, 3,468 k-points, bands at 306 k-points, spin-polarised): 10 s on 16 vCPUs (AMD EPYC).", "r²SCAN single point with density of states (4 atoms, 2,250 k-points, spin-polarised): 1.9 min on 4 vCPUs (Intel Xeon).", "r²SCAN+SOC single point with density of states (4 atoms, 2,250 k-points): 27 s on 16 vCPUs (AMD EPYC).", "Together these used 93 vCPU-minutes."]}}